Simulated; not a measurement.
{"formula": "Zn6Ga12Sn", "space_group": "R-3m", "property": "optical response and colour of a metal", "method": {"name": "r²SCAN", "program": "dft", "known_error": "In our tests on 21 metals, its reflectance near 633 nm missed the measured one by 4 percentage points in the median, but by 19 to 28 in copper, TiN and AuAl₂, and in an earlier test by 38 in VN."}, "notes": ["The spectrum is that of independent particles, without local fields or spin–orbit coupling. The free electrons' damping isn't calculated, but taken as 0.1 eV. The transitions between bands are smeared by 0.1 eV, and their lifetimes, which would smooth peaks and dips, are left out.", "A reflectance is a flat surface's at normal incidence, and the colour is that of its mirror reflection in daylight. They and ε are means over polarisations. The film is free-standing and has that mean ε, and the sunlight is AM1.5G. The sphere is far smaller than the wavelength, and a value for a range is a mean over photon energy.", "The lowest plasmon is taken as the first energy at which ε₁ rises through zero with an ε₂ under 2, or under 5 if that zero is sharp. The strongest peak of energy loss can lie far higher. Over 8 eV ε₁ often grazes zero, so the plasmon can be many eV wide, and another zero could have counted. Its energy hasn't been tested against measurement.", "The remaining notes are on the crystal's structure and ground state.", "r²SCAN puts grey tin, the reference for Sn, about 0.1 eV per atom too far below white tin, the metal (against the real difference in Mehl et al., arXiv:2010.07168). So a metal's formation energy can be about 0.1 eV too high for each Sn atom, as our fit to measured intermetallics also finds, with a wide scatter. That changes its energy above the hull only where elemental Sn is a competing phase."], "structure": {"cell": {"a": 12.301, "c": 7.864}, "sites": [["Zn", "18h", 0.1197, 0.8803, 0.0715], ["Ga", "18f", 0.3812, 0, 0], ["Ga", "18h", 0.095, 0.905, 0.7426], ["Sn", "3b", 0, 0, 0.5]], "relaxed_in": "r²SCAN", "starting_structure": "a calculated one from the Alexandria database"}, "values": {"unscreened_plasma_energy_of_free_electrons_eV": 6.2, "least_unscreened_plasma_energy_over_polarisations_eV": 6.15, "polarisation_of_plasmon_and_onset": "none, as they are those of the mean ε", "lowest_plasmon_eV": 13.49, "interband_onset_eV": null, "reflectance_percent": {"450 nm": 83, "550 nm": 84, "633 nm": 84, "650 nm": 84}, "permittivity_at_633_nm": {"ε1": -37, "ε2": 26}, "interband_ε2": {"0.5 eV": 298, "0.75 eV": 147, "1 eV": 86, "1.25 eV": 55, "1.5 eV": 39, "2 eV": 24, "3 eV": 9.4, "5 eV": 2.3}, "plasmonic_quality_−ε1/ε2_at_633_nm": 1.4, "colour_CIELAB": {"L*": 93, "a*": 0, "b*": 0, "C*": 0}, "sunlight_absorbed_by_an_opaque_piece_percent": 14, "daylight_through_a_10_nm_film_percent": 11, "width_of_hyperbolic_range_eV": 0.0, "absorption_of_a_small_sphere_in_water_um2_per_um3": {"400 to 700 nm": 5.3, "700 to 1350 nm": 1.2}, "mean_interband_ε2_from_800_to_2500_nm": 109}, "ground_state": {"method": "r²SCAN", "program": "dft", "energy_above_hull_meV_per_atom": 99, "magnetic_order": "none"}, "notes_on_the_results": {"notes": ["The free electrons' plasma energy is 6.20 eV (6.2 across c and 6.3 along c). With the transitions between bands, the lowest plasmon lies at 13.49 eV, where the mean ε₁ rises through zero and ε₂, with the free electrons' part, is 0.30.", "The mean ε₂ of the transitions between bands is already over 1 at 0.3 eV, the lowest energy that is looked at, so no onset is given. A clear window, in which it stays under 1 just above the plasmon, is looked for only where the plasmon lies under 5 eV.", "At 633 nm, depending on the polarisation, it reflects 82% across c and 87% along c, a contrast of 5 points.", "The absorption of a small sphere of it in water has no strong, clear peak between 0.5 and 5 eV, but rises to 61 μm² per μm³ by 5 eV. The sphere's plasmon needs ε₁ near −3.5 and a small ε₂."]}, "run_times": {"this_property": ["r²SCAN single point with independent-particle optics (19 atoms, 6×6×6 k-mesh, 228 bands, k·p interpolation between the k-points): 1.8 min on 16 vCPUs (Intel Xeon)."]}}